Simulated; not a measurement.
{"formula": "LaRh5Sb2", "space_group": "Immm", "property": "Mössbauer parameters", "of": {"nucleus": "121Sb"}, "method": {"name": "r²SCAN", "program": "dft", "known_error": "In our tests its isomer shifts missed 16 measured ones by 0.5 mm/s on average, and its quadrupole couplings missed 83 measured ones of various elements, three of them Sb's, by 10% in the median."}, "notes": ["The parameters are for atoms at rest. Velocities are for the γ ray of 37.13 keV. The coupling is eQVzz, for the ground level's tabulated quadrupole moment Q of −543 mb (Stone, IAEA, INDC(NDS)-0833, 2021).", "The isomer shift is against InSb, from the density at the nucleus by a straight line that is fitted to the measured shifts of 16 sites. In our tests that line put InSb itself at +0.47 mm/s, and not at zero. How well it ranks similar crystals hasn't been tested.", "Spin–orbit coupling is left out, which can move the gradients at and beside Sb. In our tests it moved some heavy elements' by next to nothing, and Bi's in Bi₂Se₃ by over half."], "values": {"sites": {"Sb": {"isomer_shift_mm_per_s": 2.32, "quadrupole_coupling_mm_per_s": -5.31, "Vzz_1e21_V_per_m2": 12.1, "asymmetry": 0.27, "Vzz_axis": "along a"}}}, "structure": {"cell": {"a": 4.001, "b": 7.166, "c": 10.412}, "sites": [["La", "2a", 0, 0, 0], ["Rh", "2d", 0.5, 0, 0.5], ["Rh", "8l", 0, 0.1933, 0.365], ["Sb", "4j", 0.5, 0, 0.2569]], "relaxed_in": "r²SCAN", "starting_structure": "a calculated one from the Alexandria database"}, "ground_state": {"method": "r²SCAN", "program": "dft", "energy_above_hull_meV_per_atom": 73, "magnetic_order": "none"}, "notes_on_the_results": {"notes": ["By Löwdin's projections, Sb's valence shell holds 1.47 s and 3.28 p electrons, of which the p orbital along the axis of Vzz holds 1.05 electrons, and the two across it 1.12 each on average. These counts move charge from anions to cations, so they compare only between sites with like neighbours, and to about 0.03 electron. In our tests an imbalance of under 0.2 electron followed the gradient poorly. In a few test crystals an s electron was worth about −19 mm/s of shift, and a p electron +1."]}, "run_times": {"this_property": ["r²SCAN single point with electric field gradients, 2 runs (8 atoms): 11 s (1,296 k-points) and 17 s (2,560 k-points) on 16 vCPUs (AMD EPYC).", "r²SCAN single point (8 atoms, 576 k-points): 26 s on 4 vCPUs (AMD EPYC).", "Together these used 9.2 vCPU-minutes."]}}